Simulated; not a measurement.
{"formula": "Sc3ZrNi4", "space_group": "R-3m", "property": "electric field gradients and quadrupole couplings", "method": {"name": "r²SCAN", "program": "our DFT code", "known_error": "In our tests on 74 crystals, 83 quadrupole couplings of various elements lay typically 10% from the measured ones, and within 25% four times in five, though small ones can be far off."}, "notes": ["The gradients are for atoms at rest. Vzz is the tensor's principal value of largest size. A coupling is the size of eQVzz/h, for the isotope's tabulated quadrupole moment Q (Stone, IAEA, INDC(NDS)-0833, 2021). A site's number counts its element's sites in the structure's order."], "caution": "Some of these results are doubtful; see the notes after them.", "values": {"sites": {"Sc1": {"Vzz_1e21_V_per_m2": 0.04}, "Sc2": {"Vzz_1e21_V_per_m2": -0.11, "asymmetry": 0.0, "Vzz_axis": "along c (towards a neighbouring Ni)", "isotope": "45Sc", "quadrupole_coupling_size_MHz": 0.592, "highest_NQR_line_MHz": 0.127}, "Zr": {"Vzz_1e21_V_per_m2": 0.49, "asymmetry": 0.0, "isotope": "91Zr", "quadrupole_coupling_size_MHz": 2.1, "highest_NQR_line_MHz": 0.629}, "Ni1": {"Vzz_1e21_V_per_m2": -0.24, "asymmetry": 0.0, "isotope": "61Ni", "quadrupole_coupling_size_MHz": 0.949, "highest_NQR_line_MHz": 0.474}, "Ni2": {"Vzz_1e21_V_per_m2": 0.35, "asymmetry": 0.0, "isotope": "61Ni", "quadrupole_coupling_size_MHz": 1.38, "highest_NQR_line_MHz": 0.688}}}, "structure": {"cell": {"a": 4.47, "c": 21.933}, "sites": [["Sc", "3a", 0, 0, 0], ["Sc", "6c", 0, 0, 0.2525], ["Zr", "3b", 0, 0, 0.5], ["Ni", "6c", 0, 0, 0.1283], ["Ni", "6c", 0, 0, 0.3778]], "relaxed_in": "r²SCAN", "starting_structure": "a calculated one from the Alexandria database"}, "ground_state": {"method": "r²SCAN", "program": "our DFT code", "energy_above_hull_meV_per_atom": 23, "magnetic_order": "none"}, "notes_on_the_results": {"notes": ["At Sc1, a coarser mesh of k-points changes the gradient by 17%.", "At Sc2, a coarser mesh of k-points changes the gradient by 7%.", "The gradient at Ni1 and Ni2 is less sure than the known error says. In our repeats of gradients over 0.3 × 10²¹ V/m² that passed our other checks, our DFT code's and VASP's sizes differed by over a quarter at 17 of 48 sites of Ni and 12 of 44 of Ir, against 4% of all others.", "At Zr, Ni1 and Ni2, a coarser mesh of k-points may change the gradient by up to a quarter, or by 0.04 × 10²¹ V/m² where it is small.", "At Sc1 the asymmetry comes out as 0.00, with Vzz along c (towards a neighbouring Ni), and 45Sc's coupling and highest NQR line as 0.192 and 0.041 MHz. Only Vzz is given as a value, and it shows only that the gradient is near zero, since in a metal so small a one may be mostly the k-mesh's noise."]}, "run_times": {"this_property": ["Our DFT code, r²SCAN single point with electric field gradients (8 atoms, 2,916 k-points): 8 s on 16 vCPUs (AMD EPYC).", "Our DFT code, r²SCAN single point with electric field gradients (8 atoms, 1,372 k-points): 43 s on 4 vCPUs (Intel Xeon).", "Together these used 5.0 vCPU-minutes."]}}